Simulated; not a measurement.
{"formula": "SrInF5", "space_group": "C2/c", "property": "lattice thermal conductivity", "of": {"temperature_K": 600}, "method": {"name": "the phonons' Boltzmann equation with three-phonon, four-phonon and isotope scattering, and wave-like tunnelling between branches, on forces from r²SCAN", "program": "The DFT code, phono3py 4.13 and FourPhonon 1.3, with our own scripts for the force constants", "known_error": "In our tests near 300 K, some in PBEsol, crystals that were too anharmonic for this method or had imaginary modes came out at 0.3 to 4 times the measured value."}, "notes": ["The crystal is taken as perfectly ordered, and any mixing of its elements on one kind of site, as in a solid solution, would usually lower the conductivity, and greatly if their masses differ widely.", "An element's sites are numbered in the order in which the structure lists them.", "Wavevectors q are in the reciprocal axes of the conventional cell. After ≡ comes the shortest equivalent one.", "The remaining notes are on the crystal's structure and ground state.", "The gap of a halide in r²SCAN is typically 25 to 35% too narrow, by our tests."], "caution": "Some of these results are doubtful; see the notes after them.", "structure": {"cell": {"a": 4.264, "b": 15.231, "c": 5.497, "beta": 92.7}, "sites": [["Sr", "4e", 0, 0.1726, 0.25], ["In", "4e", 0, 0.4244, 0.25], ["F", "4e", 0, 0.8763, 0.25], ["F", "8f", 0.0095, 0.3139, 0.0044], ["F", "8f", 0.2346, 0.4658, 0.5988]], "relaxed_in": "r²SCAN", "starting_structure": "a calculated one, made by putting other elements into a structure from the Materials Project or the Crystallography Open Database and relaxing it with the learned potential PET-OMat"}, "values": {"conductivity_W_per_m_K": null}, "ground_state": {"method": "r²SCAN", "program": "dft", "energy_above_hull_meV_per_atom": 0, "magnetic_order": "none"}, "notes_on_the_results": {"notes": ["The conductivity isn't settled, since at 600 K the calculated widths of its phonons are on average 10.6% of their frequencies, and we trust this perturbation theory only up to 8%. The fitted force constants give no imaginary phonon.", "The solution itself came to 1.48 W/(m K), as a mean over directions. That and the figures below may be far off, and count as no values. In our tests, crystals that were too anharmonic mostly came out at 0.4 to 0.9 times their measured conductivities, but CuI at 4 times. The force constants were fitted to the forces in 100 randomly displaced supercells, with Born charges found by perturbation theory with r²SCAN.", "By direction, the solution came to 1.58 W/(m K) along a, 1.31 along b and 1.52 along c, and its principal values are 1.31, 1.37 and 1.75. The lowest lies along b.", "The heat capacity is 3.14 MJ/(m³ K). In displacements as large as classical thermal motion's, the cubic forces are 26% of the harmonic ones. The strongest bonds set that figure, which says little of a loosely held atom. Over all the modes, most of which carry little heat, the phonons' widths are on average 10.6% of their frequencies. Four-phonon collisions make 21% of the scattering of those that carry the heat.", "Half of the heat is carried by phonons below 56 cm⁻¹, and nine tenths below 234, in a spectrum that reaches 517. Half is carried by free paths of over 4.1 nm, in modes that hold 0.82% of the heat capacity. Half is carried by phonons that are faster than 2.6 km/s, and half by those that live longer than 1.3 ps. These medians follow whichever modes still carry the heat, so more scattering can raise them.", "By frequency, in steps of 50 cm⁻¹ from zero, the shares of the heat are 43, 28, 12, 5, 3, 3 and 3%, with 3% above 350. By branch, counted from the lowest at each wavevector, the first 6 carry 18, 27, 20, 5, 3 and 3%, and the other 36 together 24%.", "These are the 8 modes with the largest shares of the heat on this mesh of 594 wavevectors, each with its number of equivalent wavevectors, its frequency, speed and lifetime, and their joint share: branch 3 at q = (0, 1/3, 0), ×2, 39 cm⁻¹, 5.2 km/s, 6.9 ps, 3.5%; branch 3 at q = (0, 0, 1/9), ×2, 32 cm⁻¹, 4.7 km/s, 7.8 ps, 2.8%; branch 3 at q = (1/11, 0, 0), ×2, 37 cm⁻¹, 5.1 km/s, 4.5 ps, 2.1%; branch 2 at q = (0, 1/3, 1/9), ×4, 28 cm⁻¹, 3.4 km/s, 6.1 ps, 2.1%; branch 3 at q = (0, 1/3, 1/9), ×4, 50 cm⁻¹, 4.9 km/s, 2.9 ps, 2.1%; branch 2 at q = (0, 0, 1/9), ×2, 23 cm⁻¹, 3.4 km/s, 10 ps, 2.0%; branch 2 at q = (0, 1/3, 0), ×2, 21 cm⁻¹, 2.8 km/s, 13 ps, 1.9%; branch 3 at q = (1/11, 1/3, 0), ×4, 52 cm⁻¹, 5.0 km/s, 2.4 ps, 1.8%. The modes nearest Γ also stand for the longer waves that the mesh misses, so their shares, and those of the lowest frequencies, depend on the mesh. The four-phonon rates are sampled at random, so the lifetime and share of a mode that is scattered mostly that way can be far off.", "It would be 17% higher without four-phonon scattering, the same with one isotope of each element, and the same by relaxation times. Tunnelling between modes gives 45% of it, or 0.67 W/(m K), which is left out of the shares of the heat above. Our own correction for the longest sound waves, which phono3py's mesh samples poorly, gives 8% of the conductivity. In grains of 100 nm, whose walls scatter every phonon, it is 1.40 W/(m K), or 95% as much. That includes 0.67 W/(m K) of tunnelling, which was calculated again with the walls' scattering added to the modes' widths. Of the heat in those grains, tunnelling aside, half is carried below 63 cm⁻¹ and nine tenths below 255, and the lowest three branches carry 62%. With tunnelling, the conductivity within such a grain is 1.51 W/(m K) along a, 1.23 along b and 1.43 along c. Tunnelling isn't calculated again for the mean values without four-phonon scattering and with one isotope of each element, but is held at 0.67 W/(m K).", "By the fitted force constants, the lowest optical mode at Γ is 64 cm⁻¹, with 44% of its kinetic energy on Sr, 43% on F (18% on F3 and 14% on F1) and 13% on In; and the lowest mode of the waves that double the cell, at the zone-boundary point q = (1, 0, 0) ≡ (0, 1, 0), is 34 cm⁻¹, with 57% of its kinetic energy on Sr, 32% on F (22% on F2) and 11% on In. Under 40 cm⁻¹ the fit can be off by tens of cm⁻¹, and can hide a weak instability. A mode can be low because its atoms are heavy, so these shares needn't show which atom is held most loosely.", "At 600 K its phonons are strongly damped. Heat then also shifts their frequencies, which is left out, and can change the value by a third or more.", "A separate calculation of its harmonic spectrum, by frozen waves, found no imaginary mode at its own wavevectors."]}, "run_times": {"this_property": ["Drawing of randomly displaced supercells: 2 s on 4 vCPUs (AMD EPYC).", "r²SCAN single point, 30 runs: from 15 s (42 atoms, 6 k-points) to 34 s (56 atoms, 6 k-points) on 4 vCPUs (Intel Xeon), summing to 12 min.", "r²SCAN single point, 74 runs: from 6 s (56 atoms, 2×2×2 k-mesh) to 30 s (70 atoms, 2×2×2 k-mesh) on 16 vCPUs, summing to 13 min.", "r²SCAN DFPT permittivity and Born charges with their ground state (14 atoms, 60 k-points, further k-points of its own for the field's response): 47 s on 4 vCPUs (Intel Xeon Platinum 8124M).", "phono3py and FourPhonon, phonon Boltzmann transport with three-phonon scattering and randomly sampled four-phonon processes, after a fit of force constants to given forces (14 atoms, 594 three-phonon q-points): 8.1 min on 16 vCPUs (AMD EPYC).", "Together these used 6.4 vCPU-hours."]}}